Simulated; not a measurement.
{"formula": "RbNa2CeCl6", "space_group": "R3", "property": "electric field gradients and quadrupole couplings", "method": {"name": "r²SCAN+U (U = 1 eV on Ce)", "program": "dft", "known_error": "In our tests on 74 crystals, none a known magnet or with a U, 83 quadrupole couplings lay typically 10% from the measured ones, but small ones can be far off, and in four salts with nearly degenerate d orbitals Fe's Mössbauer splittings were mostly 1.6 to 3 times too large."}, "notes": ["The gradients are for atoms at rest. Vzz is the tensor's principal value of largest size. A coupling is the size of eQVzz/h, for the isotope's tabulated quadrupole moment Q (Stone, IAEA, INDC(NDS)-0833, 2021). A site's number counts its element's sites in the structure's order.", "Spin–orbit coupling is left out, which can move the gradients at and beside Ce. In our tests it moved some heavy elements' by next to nothing, and Bi's in Bi₂Se₃ by over half.", "The gradients are those of the magnetic state, whose order, uneven filling of the orbitals or slight distortion can give a site a gradient or an asymmetry that the structure's symmetry forbids. Where it makes a site's atoms differ, the largest is given. An NQR line leaves out the hyperfine field of that order, which would split it.", "The remaining notes are on the crystal's structure and ground state.", "In our tests on UO₂, CeO₂ and CeF₃, the gap in r²SCAN+U was about 1 to 3 eV too narrow (against the measured gaps in Chen and Kaltsoyannis, J. Phys. Chem. C 126, 11426, 2022; Lukens et al., Chemical Science, 2023; and Itoh et al., Journal of Luminescence, 2009).", "r²SCAN+U can choose the wrong magnetic order, or give one to a crystal that really has none."], "caution": "Some of these results are doubtful; see the notes after them.", "values": {"sites": {"Rb": {"Vzz_1e21_V_per_m2": 2.44, "asymmetry": 0.0, "isotope": "87Rb", "quadrupole_coupling_size_MHz": 7.89, "highest_NQR_line_MHz": 3.95}, "Na1": {"Vzz_1e21_V_per_m2": 0.106, "asymmetry": 0.0, "isotope": "23Na", "quadrupole_coupling_size_MHz": 0.266, "highest_NQR_line_MHz": 0.133}, "Na2": {"Vzz_1e21_V_per_m2": -0.035, "asymmetry": 0.0, "isotope": "23Na", "quadrupole_coupling_size_MHz": 0.087, "highest_NQR_line_MHz": 0.044}, "Ce": {"Vzz_1e21_V_per_m2": null}, "Cl1": {"Vzz_1e21_V_per_m2": 2.7, "asymmetry": 0.92, "Vzz_axis": "towards a neighbouring Ce", "isotope": "35Cl", "quadrupole_coupling_size_MHz": 5.33, "highest_NQR_line_MHz": 3.02}, "Cl2": {"Vzz_1e21_V_per_m2": -2.3, "asymmetry": 0.86, "Vzz_axis": "at 68° to its shortest bond (to Na)", "isotope": "35Cl", "quadrupole_coupling_size_MHz": 4.54, "highest_NQR_line_MHz": 2.53}}}, "structure": {"cell": {"a": 7.28, "c": 19.563}, "sites": [["Rb", "3a", 0, 0, 0], ["Na", "3a", 0, 0, 0.2087], ["Na", "3a", 0, 0, 0.7211], ["Ce", "3a", 0, 0, 0.5229], ["Cl", "9b", -0.0033, 0.3222, 0.1244], ["Cl", "9b", 0.0949, 0.7415, 0.2847]], "relaxed_in": "r²SCAN+U (U = 1 eV on Ce)", "starting_structure": "a calculated one from the Alexandria database"}, "ground_state": {"method": "r²SCAN+U", "program": "dft", "energy_above_hull_meV_per_atom": 40, "magnetic_order": "ferromagnetic", "kind_of_order_is_decided_in_this_method": false}, "notes_on_the_results": {"notes": ["In 10²¹ V/m², Vzz comes out as +1.11 (asymmetry 0.00) at Ce. That isn't given as a value, since the f shell may be partly filled, and this calculation can't be relied on for which of its orbitals are filled.", "By Löwdin's projections, Cl1's p orbital along the axis of Vzz holds 1.82 electrons, and the two across it 1.90 each on average; Cl2's p orbital along the axis of Vzz holds 1.91 electrons, and the two across it 1.86 each on average. These counts move charge from anions to cations, so they compare only between sites with like neighbours, and to about 0.03 electron. In our tests an imbalance of under 0.2 electron followed the gradient poorly.", "Where the asymmetry is near 1, Vzz's sign and axis say little.", "The remaining notes are on the crystal's structure and ground state.", "The magnetic order is undecided, since the lowest states are too close to rank with confidence. The spins lie 7.3 Å or more apart and hardly couple, so they would be paramagnetic at all but the lowest temperatures.", "The electrons with a U may settle in several states, and this is the lowest that a search found in this cell."]}, "run_times": {"this_property": ["r²SCAN+U single point with electric field gradients (10 atoms, 128 k-points, spin-polarised): 2.1 min on 4 vCPUs (Intel Xeon).", "r²SCAN+U single point (10 atoms, 128 k-points, spin-polarised): 2.1 min on 4 vCPUs (Intel Xeon).", "Together these used 17 vCPU-minutes."]}}